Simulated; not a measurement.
{"formula": "Hg2As3Br", "space_group": "C2/c", "property": "point defect", "of": {"defect": "As vacancy", "site_is_one_of": [["As", "4e", 0, 0.295, 0.25], ["As", "8f", 0.1292, 0.4387, 0.4855]]}, "method": {"name": "r²SCAN+rVV10 supercell at one k-point, searched from several starting structures in PBEsol, corrected for its size, and set against HSE06's band edges", "program": "VASP 6.6.1, with our DFT code for the band edges and the permittivity, and pydefect 0.10.1 for the correction"}, "notes": ["Charges from +3 to −3 were calculated, in a supercell of 48 atoms whose images lie 10.6 Å apart. There, at one mean-value k-point, away from Γ, VASP relaxed 23 defect structures with PBEsol, and then, with r²SCAN+rVV10, the best at each charge that the defect held. A relaxation stops, often at its first step in the second functional, once it is predicted to gain under 4 meV more in the first or 8 meV in the second, and that gain is counted. One that runs out of steps may have up to 50 meV left. The size correction (after Kumagai and Oba) uses a static permittivity of 18 to 21 by axis.", "The remaining notes are on the crystal's structure and ground state.", "Without spin–orbit coupling, a narrow gap in r²SCAN+rVV10 of a compound of Sb, Te, Hg or Tl can be too wide as well as too narrow."], "caution": "Some of these results are doubtful; see the notes after them.", "structure": {"cell": {"a": 8.121, "b": 9.32, "c": 8.171, "beta": 99.25}, "sites": [["Hg", "8f", 0.2213, 0.1321, 0.1538], ["As", "4e", 0, 0.295, 0.25], ["As", "8f", 0.1292, 0.4387, 0.4855], ["Br", "4e", 0, 0.8653, 0.25]], "relaxed_in": "r²SCAN+rVV10", "starting_structure": "a calculated one from the Materials Project"}, "values": {"stable_charges": null, "transition_levels": null, "formation_energy_with_fermi_level_at_valence_band_top_eV": null, "formation_energy_with_fermi_level_in_mid_gap_eV": null}, "ground_state": {"method": "r²SCAN+rVV10", "program": "our DFT code", "energy_above_hull_meV_per_atom": 0, "magnetic_order": "none"}, "notes_on_the_results": {"notes": ["The band edges are HSE06's, by our DFT code, 1.5 eV apart. Aligned by the mean electrostatic potential, HSE06's valence-band top lies 0.14 eV below r²SCAN+rVV10's, and its conduction-band bottom 0.16 eV above r²SCAN+rVV10's, whose gap is 1.16 eV with the supercell's settings. These values leave out spin–orbit coupling, which hardly changes the ground state's gap. Unless it is said below, a deep level stays put while those edges move, so its depth changes by that edge's shift.", "The defect's levels aren't settled, since at a charge of +3 and +2 the whole cell rearranged. Started from the same rearrangement, the perfect supercell gains nothing that matters in PBEsol, so the rearrangement is the defect's own, and reaches too far for this cell.", "The study goes on without counting those runs of the defect, so none of the numbers below is settled. That leaves no calculated state at a charge of +3 and +2, though one there may be stable. It may lie far lower, so any formation energy below may be far too high, and any charge beyond those that were calculated is a guess. As the Fermi level rises through the gap, the defect's charge goes from +1 to 0, then −2, then −3. (+1/0) lies 0.66 eV above the valence-band top and 0.80 eV below the conduction-band bottom. (0/−2) lies 0.95 eV above the valence-band top and 0.52 eV below the conduction-band bottom. It takes more than one electron at once (negative U), and there the charge −1 lies 0.13 eV higher. (−2/−3) lies 1.10 eV above the valence-band top and 0.36 eV below the conduction-band bottom.", "At a charge of +1, one As atom nearby moves 1.5 Å, to lie between two empty sites, and then has 2 As at 2.48 to 2.55 Å and 2 Hg at 2.74 to 2.96 Å. At a charge of 0, with one unpaired electron and 56% of the atoms' spin on one As, one As atom nearby moves 2.0 Å, into the empty site (so that the vacancy is then on that atom's site), and then has 1 As at 2.44 Å and 2 Hg at 2.63 Å. At a charge of −2, with one unpaired electron, one As atom nearby moves 2.4 Å, into the empty site (so that the vacancy is then on that atom's site), and then has 1 As at 2.45 Å and 2 Hg at 2.57 Å. At a charge of −3, one As atom nearby moves 2.3 Å, into the empty site (so that the vacancy is then on that atom's site), and then has 1 As at 2.46 Å and 2 Hg at 2.57 Å.", "Formation energy, not settled: 1.76 eV with the Fermi level in mid-gap (1.10 eV at the valence-band top and 0.36 eV at the conduction-band bottom), under the conditions of growth that favour the defect most, with a chemical potential, counted from the element at 0 K, of −0.06 eV for As, in equilibrium with Br₂ gas at 1000 K and 1 bar and elemental Hg. Under the conditions that favour it least, it costs 0.06 eV more.", "At a charge of +1 the defect can capture an electron from the conduction-band bottom, which frees 0.80 eV. Its luminescence isn't settled, since its levels aren't, so these numbers are only for information. The atoms then move, by 15.1 amu^½ Å in mass-weighted distance, and give 0.45 eV to phonons, so the emission peaks at 0.35 eV. Of that relaxation, 0.05 eV is the correction for the cell's size, mostly for the ions' polarisation beyond it. The motion and its forces are only those within the cell. By the forces that set off that motion, the phonons' mean energy is 7 meV, and so the Huang–Rhys factor is 66. That makes the band 0.13 eV wide at half its height in the cold, and 0.36 eV at 300 K. The two states' parabolas cross 0.07 eV up, which is the classical barrier to capture without light. Any error in HSE06's gap passes into these energies.", "At a charge of +3 and +2 at least one starting structure didn't settle, or rearranged the whole cell, and is left out. It didn't settle on every site, so a lower one may have been missed.", "At a charge of 0, −2 and −3 the vacancy has moved from the site that is named to a neighbouring one, which may be of another kind. Only the nearest neighbours are listed, so longer bonds may be left out.", "The remaining notes are on the crystal's structure and ground state.", "Learned potentials relaxed some other structures of this formula and put them higher, and DFT didn't calculate them, so one may still be lower."], "on_the_method": {"known_error": "This sort of defect wasn't checked systematically, but donors' levels deeper than 0.1 eV were 0.4 eV from measured ones on average, and anion vacancies' 0.6 eV; formation energies were 0.5 eV off for Schottky and Frenkel pairs, nearly all in halides, and a like calculation of neutral oxygen vacancies was 0.8 eV off."}}, "run_times": {"this_property": ["Our DFT code, r²SCAN single point, 2 runs (12 atoms): 11 s (32 k-points) and 27 s (147 k-points) on 4 vCPUs (AMD EPYC).", "Our DFT code, r²SCAN single point with band energies, 3 runs (12 atoms, 32 k-points): from 8 s (bands at 55 k-points) to 11 s (bands at 72 k-points) on 16 vCPUs (AMD EPYC), summing to 28 s.", "Our DFT code, HSE06 single point with band energies (12 atoms, 63 k-points, bands at 8 k-points): 3.6 min on 16 vCPUs (AMD EPYC).", "Our DFT code, r²SCAN single point with band energies (12 atoms, 75 k-points, bands at 4 k-points): 18 s on 4 vCPUs (Intel Xeon).", "Our DFT code, r²SCAN DFPT Γ-point phonons, permittivity and Born charges with their ground state (12 atoms, 75 k-points, further k-points of its own for the field's response): 3.1 min on 16 vCPUs (Intel Xeon).", "pydefect, finite-size charge corrections, 25 runs: 2 to 3 s each on 4 vCPUs, summing to 57 s.", "Its runs, timed or not, include those on the perfect crystal, and any on an element, but not those behind its hull of competing phases."]}}